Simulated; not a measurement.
{"formula": "Hg2NiPoO6", "space_group": "R-3", "property": "electric field gradients and quadrupole couplings", "method": {"name": "r²SCAN+U (U = 2.4 eV on Ni)", "program": "our DFT code", "known_error": "These runs use our DFT code's usual PAW data, as the ground state did."}, "notes": ["The gradients are for atoms at rest. Vzz is the tensor's principal value of largest size. A coupling is the size of eQVzz/h, for the isotope's tabulated quadrupole moment Q (Stone, IAEA, INDC(NDS)-0833, 2021).", "Spin–orbit coupling is left out, which can move the gradients at and beside Hg and Po. In our tests it moved some heavy elements' by next to nothing, and Bi's in Bi₂Se₃ by over half.", "We haven't compared a gradient at Hg and Po with measurement, so the known error doesn't cover it.", "The gradients are those of the magnetic state, whose order, uneven filling of the orbitals or slight distortion can give a site a gradient or an asymmetry that the structure's symmetry forbids. Where it makes a site's atoms differ, the largest is given. An NQR line leaves out the hyperfine field of that order, which would split it.", "The remaining notes are on the crystal's structure and ground state.", "Nearly all the compounds of Po from which the hull is built are copies of like elements' compounds, so a missing competing phase is likelier than usual.", "r²SCAN+U can choose the wrong magnetic order, or give one to a crystal that really has none."], "caution": "Some of these results are doubtful; see the notes after them.", "values": {"sites": {"Hg": {"Vzz_1e21_V_per_m2": 37.9, "asymmetry": 0.02, "Vzz_axis": "along c", "isotope": "201Hg", "quadrupole_coupling_size_MHz": 355, "highest_NQR_line_MHz": 177}, "Ni": {"Vzz_1e21_V_per_m2": -0.71, "asymmetry": 0.2, "isotope": "61Ni", "quadrupole_coupling_size_MHz": 2.77, "highest_NQR_line_MHz": 1.39}, "Po": {"Vzz_1e21_V_per_m2": -0.98, "asymmetry": 0.24}, "O": {"Vzz_1e21_V_per_m2": 11.0, "asymmetry": 0.89, "isotope": "17O", "quadrupole_coupling_size_MHz": 6.83, "highest_NQR_line_MHz": 1.84}}}, "structure": {"cell": {"a": 5.591, "c": 13.941}, "sites": [["Hg", "6c", 0, 0, 0.2506], ["Ni", "3a", 0, 0, 0], ["Po", "3b", 0, 0, 0.5], ["O", "18f", 0.0019, 0.3967, 0.2508]], "relaxed_in": "r²SCAN+U (U = 2.4 eV on Ni)", "starting_structure": "a guess, made by putting other elements into another crystal's structure, with its cell estimated from like compounds, by learned potentials and a fit to DFT's volumes"}, "ground_state": {"method": "r²SCAN+U", "program": "our DFT code", "energy_above_hull_meV_per_atom": 75, "magnetic_order": "antiferromagnetic"}, "notes_on_the_results": {"notes": ["The gradient at Ni is less sure than the known error says. In our repeats of gradients over 0.3 × 10²¹ V/m² that passed our other checks, our DFT code's and VASP's sizes differed by over a quarter at 17 of 48 sites of Ni, against 4% of the sites of most other elements.", "At Ni, Po and O, a coarser mesh of k-points may change the gradient by up to a quarter, or by 0.04 × 10²¹ V/m² where it is small.", "Where the asymmetry is near 1, Vzz's sign and axis say little.", "The remaining notes are on the crystal's structure and ground state.", "In its magnetic order, a distortion shifts atoms by up to 0.01 Å, which is averaged out in the structure that is given.", "The electrons with a U may settle in several states, and this is the lowest that a search found in this cell.", "The crystal comes out as a metal with its U, which suits insulators: a U favours moments, and an order of charges or orbitals that would open a gap can be missed."]}, "run_times": {"this_property": ["Our DFT code, r²SCAN+U single point with electric field gradients (20 atoms, 768 k-points, spin-polarised): 2.4 min on 16 vCPUs (Intel Xeon).", "Our DFT code, r²SCAN+U single point with electric field gradients on a coarser k-mesh as a check (20 atoms, 350 k-points, spin-polarised): 66 s on 16 vCPUs (Intel Xeon).", "Together these used 56 vCPU-minutes."]}}